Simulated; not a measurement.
{"formula": "Hf6Ru5Ir", "space_group": "Immm", "property": "Mössbauer parameters", "of": {"nucleus": "193Ir"}, "method": {"name": "r²SCAN", "program": "dft", "known_error": "These runs use's own PAW data, which differ from the ground state's."}, "notes": ["Spin–orbit coupling is left out, which can move the gradients at and beside Hf and Ir. In our tests it moved some heavy elements' by next to nothing, and Bi's in Bi₂Se₃ by over half."], "values": {"sites": {"Ir": {"isomer_shift_mm_per_s": 1.22, "quadrupole_splitting_mm_per_s": 0.28, "Vzz_1e21_V_per_m2": 1.83, "asymmetry": 0.06, "Vzz_axis": "along b"}}}, "structure": {"cell": {"a": 4.565, "b": 6.492, "c": 13.695}, "sites": [["Hf", "4g", 0, 0.2475, 0], ["Hf", "8l", 0, 0.2512, 0.3326], ["Ru", "2b", 0, 0.5, 0.5], ["Ru", "4i", 0, 0, 0.1668], ["Ru", "4j", 0.5, 0, 0.3339], ["Ir", "2c", 0.5, 0.5, 0]], "relaxed_in": "r²SCAN", "starting_structure": "a calculated one from the Alexandria database"}, "ground_state": {"method": "r²SCAN", "program": "dft", "energy_above_hull_meV_per_atom": 16, "magnetic_order": "none"}, "notes_on_the_results": {"notes": ["The parameters are for atoms at rest. Velocities are for the γ ray of 73 keV. The splitting has the sign of eQVzz, for the ground level's tabulated quadrupole moment Q of +751 mb (Stone, IAEA, INDC(NDS)-0833, 2021).", "At Ir, a coarser mesh of k-points changes the quadrupole splitting by 0.02 mm/s.", "By Löwdin's projections in the DFT code, Ir's d orbitals hold 7.96 electrons, and dxy + dx²−y² − (dxz + dyz)/2 − dz² is −0.03, with z along the axis of Vzz. These counts move charge from anions to cations, so they compare only between sites with like neighbours, and to about 0.03 electron. A positive imbalance makes Vzz more positive, but uneven p orbitals, which aren't counted, often outweigh it.", "The isomer shift is against Ir metal, from the density at the nucleus by a straight line that is fitted to the measured shifts of 7 sites. So few sites make the known error itself unsure, and five of them are complex ions, which we calculated in salts of our own choice."]}, "run_times": {"this_property": ["r²SCAN single point with electric field gradients (12 atoms, 960 k-points): 3.7 min on 4 vCPUs (Intel Xeon).", "r²SCAN single point with electric field gradients on a coarser k-mesh as a check (12 atoms, 480 k-points): 33 s on 4 vCPUs (AMD EPYC).", "r²SCAN single point (12 atoms, 480 k-points): 27 s on 16 vCPUs (Intel Xeon).", "Together these used 24 vCPU-minutes."]}}